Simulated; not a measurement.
{"formula": "CePdPb", "space_group": "P-62m", "property": "a calculation that gave no result", "of": {"calculation": "small strains"}, "method": {"name": "small strains, for the crystal as relaxed in r²SCAN", "program": "The DFT code for the ground state"}, "notes": ["The remaining notes are on the crystal's structure and ground state.", "r²SCAN leaves the 4f electron of trivalent Ce at the Fermi level, which can make an insulator a metal. A partly filled 4f shell has several states in r²SCAN, and a calculation can end in one that is up to 0.1 eV per atom above the lowest.", "r²SCAN can give a metal moments that are too large, or that the real one lacks, and can choose the wrong order."], "caution": "The crystal's structure or ground state is in some doubt; see the notes after the results.", "structure": {"cell": {"a": 7.785, "c": 4.185}, "sites": [["Ce", "3f", 0.4118, 0, 0], ["Pd", "1a", 0, 0, 0], ["Pd", "2d", "1/3", "2/3", 0.5], ["Pb", "3g", 0.7448, 0, 0.5]], "relaxed_in": "r²SCAN", "starting_structure": "a calculated one from the Open Quantum Materials Database"}, "ground_state": {"method": "r²SCAN", "program": "dft", "energy_above_hull_meV_per_atom": 0, "magnetic_order": "ferromagnetic", "kind_of_order_is_decided_in_this_method": false}, "notes_on_the_results": {"notes": ["A strained cell's electrons did not reach self-consistency.", "The remaining notes are on the crystal's structure and ground state.", "The magnetic order is undecided, since the states that were compared may fill their orbitals differently.", "Spin–orbit coupling takes the ground state's density of states at the Fermi level from 0.37 to 0.00 per eV per atom."]}, "run_times": {"this_calculation": ["r²SCAN relaxation in a fixed cell for the elastic constants, 3 runs (9 atoms, 1,296 k-points, spin-polarised, 4 steps): 5.2 to 39 min each on 16 vCPUs (AMD EPYC), summing to 58 min.", "r²SCAN relaxation in a fixed cell for the elastic constants, with its SCF unconverged, 4 runs (9 atoms, 1,296 k-points, spin-polarised): 24 to 61 min each on 16 vCPUs (AMD EPYC), summing to 2.9 h.", "Together these used 62 vCPU-hours."]}}